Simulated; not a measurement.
{"formula": "P3N3Br3F3", "space_group": "Cmc2_1", "property": "relaxed structure and formation energy", "method": {"name": "r²SCAN+rVV10", "program": "dft", "known_error": "On crystals of molecules or chains in our tests, it missed measured formation enthalpies by 0.07 eV per atom and volumes by 3% on average. Its competing phases and elements may have used any of our builds. Put on one zero, their energies agreed within 0.13 meV per atom in nine of ten, but about one magnetic run in fifty ended in another state."}, "notes": ["A learned potential took the relaxation's first steps, and DFT finished it. No distortion of lower symmetry was looked for, except any that an order of spins or orbitals brings, so the crystal may be unstable against one.", "The hull is built from a list of measured and predicted phases of these elements, in the same method. Most of those were relaxed by a learned potential and then loosely by DFT, which in a few left the potential's cell as it was.", "The cohesive energy is relative to free atoms, and not to free molecules.", "A label such as P1 counts that element's sites, in the structure's order.", "Our list of phases has no other structure of this formula, so none was compared.", "In a crystal of molecules, the gap in r²SCAN+rVV10 was typically 35 to 45% narrower than by G₀W₀ in our tests."], "structure": {"cell": {"a": 12.304, "b": 9.885, "c": 7.771}, "sites": [["P", "4a", 0, 0.1591, 0], ["P", "8b", 0.112, 0.2985, 0.2485], ["N", "4a", 0, 0.346, 0.3283], ["N", "8b", 0.1098, 0.191, 0.0973], ["Br", "4a", 0, 0.2457, 0.7442], ["Br", "8b", 0.2127, 0.4693, 0.1812], ["F", "4a", 0, 0.0065, 0.9555], ["F", "8b", 0.1803, 0.2364, 0.3957]], "relaxed_in": "r²SCAN+rVV10", "before_relaxation": {"source": "a measured one from the Crystallography Open Database", "space_group": "Cmc2_1", "cell": {"a": 12.514, "b": 10.144, "c": 7.987}, "sites": [["P", "4a", 0, 0.1619, 0], ["P", "8b", 0.1093, 0.2972, 0.2397], ["N", "4a", 0, 0.344, 0.3218], ["N", "8b", 0.1073, 0.1943, 0.0905], ["Br", "4a", 0, 0.2406, 0.7465], ["Br", "8b", 0.2056, 0.4638, 0.1736], ["F", "4a", 0, 0.016, 0.9573], ["F", "8b", 0.1781, 0.2338, 0.3811]]}}, "values": {"formation_energy_eV_per_atom": -1.157, "energy_above_hull_meV_per_atom": 29, "cohesive_energy_eV_per_atom": 3.83, "band_gap_eV": 4.99, "gap_is_direct": false, "least_direct_gap_eV": 5.04, "density_g_per_cm3": 3.03, "volume_Å3_per_atom": 19.69, "magnetic_order": "none", "dimensions_of_bonding": 0, "is_polar": true, "nearest_neighbours_Å": {"P–F": 1.55, "P–N": 1.58, "P–Br": 2.16}, "neighbours": {"P1 and P2": "1 F at 1.55 Å, 2 N at 1.58 Å and 1 Br at 2.16 Å", "N1 and N2": "2 P at 1.58 Å (120 to 121° apart)", "Br1 and Br2": "1 P at 2.16 Å", "F1 and F2": "1 P at 1.55 Å"}, "lowest_mixture_of_other_formulas": [{"formula": "P4N4Br8", "space_group": "P4_2/n", "share_of_atoms": 0.5, "formation_energy_eV_per_atom": -0.409, "structure_is_from": "the Materials Project"}, {"formula": "PNF2", "space_group": "Cmc2_1", "share_of_atoms": 0.5, "formation_energy_eV_per_atom": -1.964, "structure_is_from": "the Materials Project"}], "energy_above_that_mixture_meV_per_atom": 29}, "measured": ["Measured at an unlisted temperature: a = 12.514 Å, b = 10.144 Å and c = 7.987 Å (Journal of the Chemical Society. Dalton Transactions, Inorganic Chemistry, page 2071, 1974; COD 4031230). The relaxed volume is 6.8% smaller. In the measured cell, the relaxed fractional coordinates put every atom within 0.12 Å of its measured place.", "Measured: volume 21.12 Å³/atom (diffraction)."], "notes_on_the_results": {"notes": ["Its volume ends 7% smaller than in the measured structure from which it began. The calculation leaves out thermal and zero-point expansion.", "Through its 2 N, 1 Br and 1 F, each P shares corners with 2 P (P–N–P 120 to 121°).", "The strongest bonds, judged by their lengths, form separate P₃N₃Br₃F₃ groups, and the shortest contact between those is N–F at 3.10 Å.", "The formation energy is relative to black P (measured enthalpies usually start from red P or else from white P, which lies higher), N₂ molecules, solid Br₂ and F₂ molecules.", "No moments survive from a start with parallel spins.", "The band gap is indirect, from the zone-boundary point k = (1, 0, 0) to Γ. The least direct gap lies at Γ. Here k is in the reciprocal axes of the conventional cell."]}, "run_times": {"relaxation_and_ground_state": ["r²SCAN+rVV10 single point (24 atoms, 3×3×3 k-mesh, spin-polarised): 12 s on 16 vCPUs (AMD EPYC).", "r²SCAN+rVV10 relaxation, 2 runs (24 atoms): 16 s (105 k-points, 2 steps) and 21 s (3×3×3 k-mesh, 9 steps) on 16 vCPUs (AMD EPYC).", "r²SCAN+rVV10 single point with band energies, 2 runs (24 atoms, 3×3×3 k-mesh): 9 s (bands at 8 k-points) and 33 s (bands at 57 k-points) on 16 vCPUs (AMD EPYC).", "Together these used 24 vCPU-minutes."]}}